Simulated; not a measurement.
{"fragment": "Ni(CO)4", "formula": "NiC4O4", "face": "NiAl(100)", "about": "Part of a network of reactions for the thermal atomic layer deposition of NiAl on itself. The slab was cut from the crystal at rev-vdW-DF2's lattice (a = 2.881 Å), and is 8.6 Å thick, with its lowest 57% of atoms held and Al outermost. In rev-vdW-DF2 its surface energy is 26% above that of the lowest face that was tried, (110), at chemical potentials midway between those of the film's equilibria with its two neighbouring solids. In rev-vdW-DF2's tests of this slab with Cl, CO and an adatom, a finer k-mesh than the energies' moved an energy of adsorption by up to 0.02 eV (1.4%), a wider cell (where the site was the same) by 0.007 eV (0.4%), and more held layers by 0.03 eV (1.9%), where the percentages are of those energies' mean size.", "method": "Plane-wave PAW DFT. rev-vdW-DF2 made the structures and vibrations, from starts that learned potentials proposed, and r²SCAN+rVV10, optB88-vdW and RPBE are single points on those structures. optB88-vdW is close kin to rev-vdW-DF2, so their agreement shows little, and RPBE has no dispersion, so it binds large fragments too weakly. A star marks what is adsorbed. Each fragment is alone in its cell on a clean face, where a film that grows is crowded and rough. Energies are electronic, with no zero-point energy unless they say so. The slab is Al48Ni36, with its lowest 48 atoms held, in a cell of 1.00 nm² by 27.5 Å, with a dipole correction. Its k-mesh is 2×2 shifted for structures and 3×3 shifted for energies, which are extrapolated from a Gaussian smearing of 0.2 eV. Each energy had a search for lower electronic states. rev-vdW-DF2's also tested for a magnet, and the other methods have spin only where it found one. Free molecules and solids were relaxed in rev-vdW-DF2 too, in cells and meshes of their own, and each method has one cutoff for them and the slab. Atoms count as bonded within 1.22 times the sum of their covalent radii plus 0.1 Å, and hollows of different stacking aren't told apart. Wavenumbers are with the slab held still, so by the reduced mass the stretch of a bond to one of its atoms is too low, by up to about half where that atom is much the lighter.", "search": "The learned potential PET-MAD relaxed 112 starts, which were made by bringing the free molecule down onto the face, and as that could put its centre on the slab, 72 more that were docked. It then tried 96 changes to the lowest. Another learned potential relaxed 144 more starts. DFT relaxed 5 of the proposed structures.", "known_errors": ["Against 9 binding energies of H, O and small molecules on Ru, Rh and Ir, derived from measurements, the mean absolute error was 0.33 eV (29% of the mean size) in rev-vdW-DF2, 0.49 (43%) in r²SCAN+rVV10, 0.33 (29%) in optB88-vdW and 0.29 (25%) in RPBE. In rev-vdW-DF2, all of them were too strong. RPBE's error is mostly that of NH₃ and two alkanes, which it binds too weakly or not at all. In rev-vdW-DF2, 7 differences between them of over 0.2 eV (0.61 on average) were 25% off, and 100% had the right sign. So rev-vdW-DF2 missed our pass mark (0.2 eV and 25%, with differences under 50% off and 85% right in sign). Trends between faces are barely tested. No measured case had a halogen, a precursor or a large ligand, or was on Mo or a compound.", "In all 26 whole reactions that were checked against tabulated enthalpies (of metal halides, carbonyls and RuO₄), all four methods put the way from the gaseous precursor to the film too far uphill, by a mean 1.6 to 1.9 eV a molecule (47% to 57% of the mean size). Their spread doesn't show this error, and how it's shared among the steps is unknown.", "A random 75 early fragments were searched again, about three times as hard and from another seed. In rev-vdW-DF2 that found a state over 0.1 eV lower (3% of a mean formation energy) in 6 of them, by at most 0.8 eV. The larger ones among them had had about 50 to 65 starts on PET-MAD, where later ones have 112."], "first_starts_that_became_something_else_on_PET-MAD": {"Ni(CO)3* + CO*": 11, "Ni(CO)2* + 2 CO*": 5}, "adsorption_energy_eV": {"reaction": "Ni(CO)4(g) → Ni(CO)4*", "rev-vdW-DF2": -2.13, "r²SCAN+rVV10": -2.44, "optB88-vdW": -2.21, "RPBE": -0.58, "range": "1.86 eV, 101% of their mean size (0.31 eV without RPBE)", "signs": "agree"}, "formation_energy_eV": {"reaction": "Ni(solid) + 4 CH4(g) + 4 H2O(g) → Ni(CO)4* + 12 H2(g)", "rev-vdW-DF2": 6.03, "r²SCAN+rVV10": 6.88, "optB88-vdW": 5.56, "RPBE": 7.64, "range": "2.08 eV, 32% of their mean size (1.32 eV without RPBE)", "signs": "agree"}, "desorption": {"about": "Whole, by detailed balance with an ideal gas, assuming that every collision sticks with no barrier, on 15 sites a nm². It may react sooner. The adsorbate's atoms vibrate harmonically on a rigid slab, with imaginary modes and those under 50 cm⁻¹ raised to that, which understates the entropy of what is loosely bound.", "°C": [200, 300, 400], "rev-vdW-DF2_zero_point_change_on_adsorbing_eV": -0.03, "free_energy_of_adsorption_at_10_Pa_eV": {"rev-vdW-DF2": [-0.7, -0.4, -0.1], "r²SCAN+rVV10": [-1.01, -0.71, -0.41], "optB88-vdW": [-0.79, -0.49, -0.19]}, "log10_rate_constant_per_s": {"rev-vdW-DF2": [-3.7, 0.2, 2.9], "r²SCAN+rVV10": [-7.0, -2.5, 0.6], "optB88-vdW": [-4.6, -0.5, 2.3], "range": [3.3, 2.7, 2.3]}, "unbound_at_this_structure_or_too_weakly_bound_for_a_rate_in": ["RPBE"]}, "in_rev-vdW-DF2": {"bonded": "Ni to 2 Al; C to 2 Al (×2); O to 1 Al (×2)", "bonds_to_the_slab_Å": {"Ni1–Al(s)": [2.41, 2.58], "C4–Al(s)": [2.08, 2.42], "O5–Al(s)": [1.85], "C6–Al(s)": [2.08, 2.42], "O7–Al(s)": [1.85]}, "own_bonds_Å": {"Ni1–C2": 1.81, "C2–O3": 1.15, "Ni1–C4": 2.02, "C4–O5": 1.31, "Ni1–C6": 2.02, "C6–O7": 1.31, "Ni1–C8": 1.79, "C8–O9": 1.15}, "bader_charge_e": -3.31, "bader_charges_e": {"Ni1": -0.1, "C2": 0.97, "O3": -1.11, "C4": -0.12, "O5": -1.32, "C6": -0.12, "O7": -1.32, "C8": 0.93, "O9": -1.12}, "work_function_eV": {"clean": 4.22, "with_it": 4.71}, "largest_move_of_a_slab_atom_Å": 0.18, "wavenumbers_cm-1": "42 44 55 66 107 108 167 216 227 255 259 315 326 358 402 431 432 455 456 467 479 562 562 1130 1131 1995 2036", "poses_and_their_eV_above_it_on_the_structures_mesh": [["Ni to 2 Al; C to 2 Al (×2); O to 1 Al (×2)", 0.0], ["Ni to 2 Al; C to 4 Al and 1 Ni; O to 2 Al; C to 2 Al; O to 1 Al", 0.08], ["Ni to 1 Al; C to 3 Al; O to 2 Al (×2); C to 1 Al; O to 1 Al; C to 2 Al", 0.16]], "structure_Å": "Ni1 0.00 0.00 2.03; C2 -1.21 0.81 3.11; O3 -2.00 1.34 3.75; C4 1.03 1.65 1.46; O5 0.47 2.81 1.73; C6 -1.13 -1.58 1.46; O7 -2.41 -1.51 1.73; C8 1.30 -0.87 2.90; O9 2.16 -1.44 3.43; Al(s) -1.29 0.86 -0.02; Al(s) 0.95 -0.63 -0.09; Al(s) 0.21 3.40 0.00; Al(s) 2.56 1.72 0.06; Al(s) -3.05 -1.50 0.00; Al(s) -0.60 -3.03 0.06"}, "doubts": ["Some of these results are doubtful; see the notes after them."], "notes_on_the_results": {"doubts": ["In DFT 2 of its 5 starts didn't stay whole, and the lowest of those became Ni(CO)2* + 2 CO*, so this minimum may be a high and short-lived one, whose energy is no guide to how strongly the face binds it."]}, "run_times": ["a search for a fragment's poses with the learned potential PET-MAD (93 atoms): 1,319 s on 16 vCPUs (AMD EPYC).", "relaxations with a learned potential, and not DFT (93 atoms): 30 s on one shared H100.", "rev-vdW-DF2 relaxation of a slab, 6 runs (84 to 93 atoms): 53 to 333 s each on 16 vCPUs (AMD EPYC, Intel Xeon).", "rev-vdW-DF2 single point on a slab, with a search for lower electronic states, 4 runs (84 to 93 atoms): 37 to 418 s each on 16 vCPUs (AMD EPYC, Intel Xeon).", "r²SCAN+rVV10 single point on a slab, with a search for lower electronic states, 2 runs (84 to 93 atoms): 112 to 130 s each on 16 vCPUs (AMD EPYC).", "optB88-vdW single point on a slab, with a search for lower electronic states, 2 runs (84 to 93 atoms): 46 to 73 s each on 16 vCPUs (AMD EPYC, Intel Xeon).", "RPBE single point on a slab, with a search for lower electronic states, 2 runs (84 to 93 atoms): 37 to 44 s each on 16 vCPUs (AMD EPYC, Intel Xeon).", "rev-vdW-DF2 force constants of an adsorbate by finite differences in the DFT code, 2 runs (93 atoms): 359 to 544 s each on 16 vCPUs (AMD EPYC, Intel Xeon)."]}